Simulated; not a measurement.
{"formula": "Sr4Nb2O9", "space_group": "P6_3/m", "property": "refractive index and optical absorption", "method": {"name": "r²SCAN by independent particles, moved to HSE06's gap, without excitons, local fields, phonons or spin–orbit coupling", "program": "dft", "known_error": "In our tests on 54 crystals with direct gaps over 1.2 eV, it missed the refractive index measured below the gap by 3% on average, while Abbe numbers were about a quarter too high, and absorption near the edge was often only half the measured."}, "notes": ["The onsets share the error of HSE06's gap. In our tests on 35 oxides of early transition metals to which it gave over 4 eV, HSE06's gap was always wider than the measured one, mostly an edge of absorption, by 1.0 eV on average.", "The remaining notes are on the crystal's structure and ground state.", "In a wide-gap oxide of Ti, V, Nb, Ta, Mo or W, the gap in r²SCAN is typically 0 to 15% below the measured edge of absorption, by our tests."], "structure": {"cell": {"a": 5.883, "c": 15.692}, "sites": [["Sr", "2a", 0, 0, 0.25], ["Sr", "2b", 0, 0, 0], ["Sr", "4f", "1/3", "2/3", 0.1389], ["Nb", "4f", "1/3", "2/3", 0.6542], ["O", "6h", 0.448, 0.0374, 0.25], ["O", "12i", 0.0826, 0.3501, 0.6032]], "relaxed_in": "r²SCAN", "starting_structure": "a calculated one from the Materials Project"}, "values": {"refractive_index_at_long_wavelengths": 1.9, "electronic_permittivity": 3.62, "refractive_index_at_589_nm": 1.94, "refractive_index_at_589_nm_by_polarisation": {"across c": 1.97, "along c": 1.87}, "birefringence_at_long_wavelengths": 0.089, "birefringence_at_589_nm": 0.097, "abbe_number": 37, "onset_of_direct_absorption_at_1_per_μm_eV": 5.55, "onset_above_band_gap_eV": 0.14, "onset_of_direct_absorption_at_10_per_μm_eV": 6.06, "direct_absorption_at_589_nm_per_μm": 0, "efficiency_of_an_ideal_solar_cell_0.5_μm_thick_by_direct_absorption_percent": 0.0}, "ground_state": {"method": "r²SCAN", "program": "dft", "energy_above_hull_meV_per_atom": 0, "magnetic_order": "none"}, "notes_on_the_results": {"notes": ["Every transition is moved up by 1.10 eV, which makes the least direct gap 5.51 eV, as in HSE06. The band gap in HSE06 is 5.42 eV, and without phonons nothing is absorbed between the two.", "The transition across r²SCAN's least direct gap, at Γ, is forbidden or nearly so: its Kane energy 2|p|²/m is under 0.01 eV. The first transition at that point whose mean Kane energy is 1 eV or more lies 0.62 eV higher.", "Some polarisation reaches 1 per μm at 5.55 eV, and at 5.81 eV all of them do, a spread of 0.26 eV. By axis, it is first reached at 5.55 eV across c and 5.81 eV along c.", "Up to 13 eV, the mean ε₂, smoothed, has peaks of 5.7 at 6.4 eV, 4.6 at 6.9 eV and 5.1 at 9.6 eV.", "The remaining notes are on the crystal's structure and ground state.", "The crystal's relaxation began in space group P-1 with 30 atoms in the primitive cell, and ended within 0.03 Å of the higher symmetry of space group P6_3/m."]}, "run_times": {"this_property": ["HSE06 single point with band energies (30 atoms, 16 k-points, bands at 1 k-point): 1.8 min on 16 vCPUs (AMD EPYC).", "r²SCAN single point with independent-particle optics, 2 runs (30 atoms, 40 k-points): 26 s (1 k-point for the optics, 115 empty bands) and 9.6 min (157 empty bands) on 16 vCPUs.", "Together these used 3.2 vCPU-hours."]}}